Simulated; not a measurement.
{"formula": "Sr4AuIn", "space_group": "C2/c", "property": "electric field gradients and quadrupole couplings", "method": {"name": "r²SCAN", "program": "dft", "known_error": "These runs use's own PAW data, which differ from the ground state's."}, "notes": ["The gradients are for atoms at rest. Vzz is the tensor's principal value of largest size. A coupling is the size of eQVzz/h, for the isotope's tabulated quadrupole moment Q (Stone, IAEA, INDC(NDS)-0833, 2021). A site's number counts its element's sites in the structure's order.", "Spin–orbit coupling is left out, which can move the gradients at and beside Au and In. In our tests it moved some heavy elements' by next to nothing, and Bi's in Bi₂Se₃ by over half."], "caution": "Some of these results are doubtful; see the notes after them.", "values": {"sites": {"Sr1": {"Vzz_1e21_V_per_m2": 3.1, "asymmetry": 0.86, "isotope": "87Sr", "quadrupole_coupling_size_MHz": 22.8, "highest_NQR_line_MHz": 3.57}, "Sr2": {"Vzz_1e21_V_per_m2": 5.16, "asymmetry": 0.92, "isotope": "87Sr", "quadrupole_coupling_size_MHz": 38.1, "highest_NQR_line_MHz": 5.89}, "Au": {"Vzz_1e21_V_per_m2": 14.6, "asymmetry": 0.27, "Vzz_axis": "at 36° to its shortest bond (to Sr)", "isotope": "197Au", "quadrupole_coupling_size_MHz": 194, "highest_NQR_line_MHz": 98.0}, "In": {"Vzz_1e21_V_per_m2": 10.3, "asymmetry": 0.21, "isotope": "115In", "quadrupole_coupling_size_MHz": 193, "highest_NQR_line_MHz": 32.0}}}, "structure": {"cell": {"a": 10.276, "b": 15.162, "c": 7.382, "beta": 123.34}, "sites": [["Sr", "8f", 0.1207, 0.1782, 0.0872], ["Sr", "8f", 0.2062, 0.4423, 0.2769], ["Au", "4e", 0, 0.0036, 0.25], ["In", "4e", 0, 0.6345, 0.25]], "relaxed_in": "r²SCAN", "starting_structure": "a calculated one from the Alexandria database"}, "ground_state": {"method": "r²SCAN", "program": "dft", "energy_above_hull_meV_per_atom": 64, "magnetic_order": "none"}, "notes_on_the_results": {"notes": ["By Löwdin's projections in the DFT code, Au's d orbitals hold 9.70 electrons, and dxy + dx²−y² − (dxz + dyz)/2 − dz² is +0.01, with z along the axis of Vzz. These counts move charge from anions to cations, so they compare only between sites with like neighbours, and to about 0.03 electron. A positive imbalance makes Vzz more positive, but uneven p orbitals, which aren't counted, often outweigh it.", "The gradient at Au is less sure than the known error says. Those of linear gold(I) were 11 to 38% too small, and those of square-planar gold(III) up to 1.9 mm/s off, most of all where the measured one is near zero.", "At Sr1, Sr2 and In, a coarser mesh of k-points may change the gradient by up to a quarter, or by 0.04 × 10²¹ V/m² where it is small.", "Where the asymmetry is near 1, Vzz's sign and axis say little."]}, "run_times": {"this_property": ["r²SCAN single point with electric field gradients (12 atoms, 441 k-points): 1.8 min on 4 vCPUs (Intel Xeon).", "r²SCAN single point with electric field gradients on a coarser k-mesh as a check (12 atoms, 192 k-points): 50 s on 4 vCPUs (Intel Xeon).", "r²SCAN single point (12 atoms, 192 k-points): 38 s on 16 vCPUs (Intel Xeon).", "Together these used 21 vCPU-minutes."]}}